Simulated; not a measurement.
{"formula": "Li3IrH6", "space_group": "Pnma", "property": "dielectric response", "method": {"name": "r²SCAN perturbation theory, at 0 K", "program": "dft"}, "notes": ["The indices and the reflectance, at normal incidence, hold well below the gap and above the vibrations, and the polarisability is by Clausius and Mossotti's relation. A single permittivity is a mean over directions, and the single index and the reflectance follow from the mean electronic permittivity. The principal indices are listed lowest first, and the birefringence is their spread.", "Tensors have x along a and y in the plane of a and b, and a Born tensor is that of the atom at its site's listed position, with a row for each direction of the field. An element's sites are numbered in the structure's order.", "The listed frequencies are harmonic, at Γ and transverse, with each degenerate set given once, and a negative one is imaginary. Stability away from Γ wasn't calculated.", "The values leave out spin–orbit coupling.", "The remaining notes are on the crystal's structure and ground state.", "The gap in r²SCAN is typically 20 to 30% too narrow, by our tests.", "With spin–orbit coupling a gap in r²SCAN is usually too narrow, so it needn't be nearer the real one than the gap without."], "values": {"static_permittivity": null, "electronic_permittivity": 3.74, "ionic_permittivity": null, "refractive_index": 1.93, "principal_refractive_indices": [1.899, 1.937, 1.967], "birefringence": 0.069, "reflectance_below_the_gap": 0.101, "electronic_polarisability_Å3_per_formula_unit": 9.72, "static_permittivity_tensor": null, "electronic_permittivity_tensor": [[3.75, 0, 0], [0, 3.87, 0], [0, 0, 3.6]], "born_charges_e": [{"site": "Li1", "mean": 1.11, "tensor": [[1.38, 0, -0.02], [0, 0.83, 0], [0.06, 0, 1.13]]}, {"site": "Li2", "mean": 1.01, "tensor": [[0.6, 0, 0.08], [0, 1.25, 0], [0.21, 0, 1.17]]}, {"site": "Li3", "mean": 1.05, "tensor": [[1.1, 0, 0.05], [0, 1.14, 0], [0.1, 0, 0.92]]}, {"site": "Ir", "mean": -1.47, "tensor": [[-1.37, 0, 0.03], [0, -1.39, 0], [-0.07, 0, -1.65]]}, {"site": "H1", "mean": -0.27, "tensor": [[-0.26, 0, 0.56], [0, 0.11, 0], [0.47, 0, -0.65]]}, {"site": "H2", "mean": -0.28, "tensor": [[-0.24, 0, 0.58], [0, 0.16, 0], [0.54, 0, -0.77]]}, {"site": "H3", "mean": -0.27, "tensor": [[-0.26, -0.43, -0.25], [-0.48, -0.49, -0.33], [-0.23, -0.24, -0.04]]}, {"site": "H4", "mean": -0.31, "tensor": [[-0.34, -0.48, 0.27], [-0.6, -0.55, 0.37], [0.25, 0.3, -0.04]]}], "infrared_active_frequencies_cm-1": [80, 111, 143, 145, 179, 203, 221, 222, 243, 244, 257, 275, 293, 329, 343, 376, 386, 400, 424, 466, 479, 710, 733, 757, 759, 795, 803, 838, 877, 882, 883, 949, 952, 1062, 1063, 1718, 1798, 1803, 1863, 1927, 2102, 2125, 2126, 2228, 2231], "permittivity_that_each_adds": null, "other_optical_frequencies_cm-1": [-189, -149, 39, 57, 70, 83, 88, 95, 101, 114, 151, 183, 196, 206, 211, 223, 243, 257, 261, 270, 283, 285, 290, 301, 305, 310, 314, 332, 334, 356, 375, 392, 396, 427, 457, 467, 707, 713, 719, 732, 734, 736, 761, 763, 800, 813, 840, 843, 846, 874, 877, 886, 886, 888, 951, 953, 1061, 1071, 1730, 1745, 1769, 1824, 1855, 1865, 1928, 2100, 2107, 2109, 2129, 2129, 2229, 2233], "highest_polar_longitudinal_frequency_cm-1": 2234}, "structure": {"cell": {"a": 8.464, "b": 4.742, "c": 8.501}, "sites": [["Li", "4c", 0.0401, 0.25, 0.1323], ["Li", "4c", 0.2292, 0.25, 0.7435], ["Li", "4c", 0.3977, 0.25, 0.0227], ["Ir", "4c", 0.2245, 0.25, 0.3971], ["H", "4c", 0.115, 0.25, 0.5585], ["H", "4c", 0.3294, 0.25, 0.2346], ["H", "8d", 0.1037, 0.0071, 0.3241], ["H", "8d", 0.1559, 0.5033, 0.9688]], "relaxed_in": "r²SCAN", "starting_structure": "a calculated one from the Materials Project"}, "ground_state": {"method": "r²SCAN", "program": "dft", "energy_above_hull_meV_per_atom": 0, "magnetic_order": "none"}, "notes_on_the_results": {"notes": ["The static permittivity is too unsure to count as a result. A vibration at Γ is imaginary, at 189i cm⁻¹, so in r²SCAN the crystal would distort, unless zero-point motion or heat holds it. The ions' response holds only at a minimum. Moving the atoms along the vibration at 189i cm⁻¹ would lower the space group to P2_1/c. As calculated, the static permittivity would be 9.66 along a, 13.2 along b and 9.51 along c, with a mean of 10.8.", "The lowest optical vibration's kinetic energy is 88% H, and the highest one's 100% H.", "By site, the lowest vibration's kinetic energy is 28% H1, 26% H2, 21% H4 and 14% H3.", "The structure's symmetry forbids piezoelectricity."], "on_the_method": {"known_error": "In our tests against measurements, in r²SCAN, electronic permittivities under 5, in transition metals' compounds, were typically 10% off (4 crystals)."}}, "run_times": {"this_property": ["r²SCAN DFPT Γ-point phonons, permittivity and Born charges with their ground state (40 atoms, 24 k-points, further k-points of its own for the field's response): 56 s on 16 vCPUs (AMD EPYC)."]}}